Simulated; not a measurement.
{"formula": "TlNdSe2", "space_group": "R-3m", "property": "lattice thermal conductivity", "of": {"temperature_K": 300}, "method": {"name": "the phonons' Boltzmann equation with three-phonon, four-phonon and isotope scattering, and wave-like tunnelling between branches, on forces from r²SCAN+rVV10", "program": "Our DFT code, phono3py 4.13 and FourPhonon 1.3, with our own scripts for the force constants", "known_error": "In our test of r²SCAN near 300 K on 44 crystals that are bonded in three dimensions, it lay typically 13% above single crystals' measured values and 50% above polycrystals', and one in ten was off by a factor of 2."}, "notes": ["The crystal is taken as perfectly ordered, and any mixing of its elements on one kind of site, as in a solid solution, would usually lower the conductivity, and greatly if their masses differ widely.", "The conductivity is a mean over directions, for the perfect lattice as it is at 0 K, whether or not that survives to this temperature.", "The force constants were fitted to the forces in 108 randomly displaced supercells, with Born charges found by perturbation theory in our DFT code with r²SCAN.", "The strongest bonds set the cubic forces' share, which says little of a loosely held atom.", "The carriers' medians are weighted by the heat that each mode carries, and that of the free path needn't be the product of the other two. These medians follow whichever modes still carry the heat, so more scattering can raise them.", "Branches are counted from the lowest at each wavevector.", "The phonons' mesh has 3,969 wavevectors, and a listed mode's share of the heat is that of all its equivalent wavevectors together. The modes nearest Γ also stand for the longer waves that the mesh misses, so their shares, and those of the lowest frequencies, depend on the mesh. The four-phonon rates are sampled at random, so the lifetime and share of a mode that is scattered mostly that way can be far off.", "Tunnelling between branches is in the conductivity, and is left out of the shares of the heat and of the medians.", "The 4f levels of Nd, which scatter phonons and hold heat in a real crystal, are left out.", "Wavevectors q are in the reciprocal axes of the conventional cell.", "The vibrations are calculated without spin–orbit coupling, which can shift them with such heavy atoms.", "Our tests of these vibrations against measurement had no crystal with a partly filled 4f shell in the core.", "The remaining notes are on the crystal's structure and ground state.", "Nd is calculated as trivalent, with its 4f electrons held in the core, so their moment and levels are left out. Its PAW file is pslibrary's, regenerated with an added f projector that was set by agreement with VASP.", "The gap in r²SCAN+rVV10 is typically 20 to 30% too narrow, by our tests.", "The ground state's values with spin–orbit coupling are our DFT code's without it, plus the changes that VASP finds in r²SCAN, since our DFT code can't add it with our PAW files that hold 4f electrons in the core."], "caution": "Some of these results are doubtful; see the notes after them.", "values": {"conductivity_W_per_m_K": 1.5, "conductivity_by_axis_W_per_m_K": {"a": 1.7, "b": 1.7, "c": 1.2}, "isotopically_pure_conductivity_W_per_m_K": 1.6, "conductivity_in_100_nm_grains_W_per_m_K": 1.2, "conductivity_by_axis_within_one_100_nm_grain_W_per_m_K": {"a": 1.4, "b": 1.4, "c": 0.76}, "frequency_below_which_heat_is_carried_in_100_nm_grains_cm-1": {"50%": 57, "90%": 146}, "percent_of_heat_by_the_lowest_three_branches_in_100_nm_grains": 43, "lattice_thermal_diffusivity_mm2_per_s": 1.2, "isochoric_heat_capacity_MJ_per_m3_K": 1.33, "heat_carriers": {"median_free_path_nm": 8.0, "median_speed_km_per_s": 1.6, "median_lifetime_ps": 6.5, "percent_of_heat_capacity_that_carries_half_the_heat": 3.0}, "frequency_below_which_heat_is_carried_cm-1": {"50%": 36, "90%": 141}, "percent_of_heat_by_frequency_cm-1": {"0 to 20": 32, "20 to 40": 20, "40 to 60": 10, "60 to 80": 12, "80 to 100": 7, "100 to 120": 1, "120 to 140": 6, "140 to 160": 8, "over 160": 3}, "percent_of_heat_by_branch": {"1": 23, "2": 17, "3": 16, "4": 7, "5": 12, "6": 8, "7 to 12": 17}, "modes_that_carry_the_most_heat": [{"branch": 3, "at": "q = (1/21, 0, 0)", "equivalent_wavevectors": 6, "frequency_cm-1": 14, "speed_km_per_s": 3.3, "lifetime_ps": 64, "percent_of_heat": 4.2}, {"branch": 1, "at": "q = (0, 1/21, 1/3)", "equivalent_wavevectors": 6, "frequency_cm-1": 11, "speed_km_per_s": 1.7, "lifetime_ps": 210, "percent_of_heat": 3.6}, {"branch": 2, "at": "q = (1/21, 0, 1/3)", "equivalent_wavevectors": 6, "frequency_cm-1": 11, "speed_km_per_s": 1.9, "lifetime_ps": 170, "percent_of_heat": 3.5}, {"branch": 3, "at": "q = (0, 0, 1/3)", "equivalent_wavevectors": 2, "frequency_cm-1": 15, "speed_km_per_s": 3.1, "lifetime_ps": 110, "percent_of_heat": 2.7}, {"branch": 2, "at": "q = (1/21, 0, 0)", "equivalent_wavevectors": 6, "frequency_cm-1": 9, "speed_km_per_s": 2.1, "lifetime_ps": 66, "percent_of_heat": 1.7}, {"branch": 2, "at": "q = (1/21, 1/21, 1/3)", "equivalent_wavevectors": 12, "frequency_cm-1": 16, "speed_km_per_s": 2.0, "lifetime_ps": 43, "percent_of_heat": 1.6}, {"branch": 3, "at": "q = (0, 1/21, 1/3)", "equivalent_wavevectors": 6, "frequency_cm-1": 20, "speed_km_per_s": 3.0, "lifetime_ps": 27, "percent_of_heat": 1.4}, {"branch": 1, "at": "q = (1/21, 0, 1/3)", "equivalent_wavevectors": 6, "frequency_cm-1": 10, "speed_km_per_s": 1.5, "lifetime_ps": 100, "percent_of_heat": 1.4}], "heat_capacity_weighted_anharmonic_linewidth_percent_of_frequency": 2.5, "cubic_forces_at_classical_thermal_displacements_percent_of_harmonic": 22, "four_phonon_percent_of_heat_carrying_phonons_scattering": 19, "tunnelling_percent_of_conductivity": 5}, "structure": {"cell": {"a": 4.277, "c": 23}, "sites": [["Tl", "3a", 0, 0, 0], ["Nd", "3b", 0, 0, 0.5], ["Se", "6c", 0, 0, 0.2379]], "relaxed_in": "r²SCAN+rVV10", "starting_structure": "a calculated one from the Materials Project"}, "ground_state": {"method": "r²SCAN+rVV10", "program": "our DFT code", "energy_above_hull_meV_per_atom": 0, "magnetic_order_without_4f_moments": "none"}, "notes_on_the_results": {"notes": ["The conductivity would be 30% higher without four-phonon scattering, and 1% lower in the relaxation-time approximation.", "Our own correction for the longest sound waves, which phono3py's mesh samples poorly, gives 8% of the conductivity.", "The grains' walls are taken to scatter every phonon. The conductivity in grains includes 0.07 W/(m K) of tunnelling, which was calculated again with the walls' scattering added to the modes' widths. The values by axis within one grain include tunnelling.", "Tunnelling isn't calculated again for the mean values without four-phonon scattering and with one isotope of each element, but is held at 0.07 W/(m K).", "By the fitted force constants, the lowest optical mode at Γ is 44 cm⁻¹, moving the atoms mostly perpendicular to c, with 59% of its kinetic energy on Tl, 25% on Nd and 16% on Se; and the lowest mode of the waves that double the cell, at q = (0, 0, 3/2), is 33 cm⁻¹, moving the atoms mostly perpendicular to c, with 99% of its kinetic energy on Tl. Under 40 cm⁻¹ the fit can be off by tens of cm⁻¹, and can hide a weak instability. A mode can be low because its atoms are heavy, so these shares needn't show which atom is held most loosely.", "A separate calculation of its harmonic spectrum, by frozen waves, found no imaginary mode at its own wavevectors."]}, "run_times": {"this_property": ["Drawing of randomly displaced supercells: 1 s on 4 vCPUs (Intel Xeon).", "Our DFT code, r²SCAN+rVV10 single point, 64 runs: from 8 s (20 atoms, 16 k-points) to 23 s (32 atoms, 18 k-points) on 16 vCPUs (AMD EPYC), summing to 14 min.", "Our DFT code, r²SCAN+rVV10 single point, 48 runs: from 8 s (16 atoms, 2×2×2 k-mesh) to 28 s (24 atoms, 8 k-points) on 4 vCPUs (AMD EPYC), summing to 14 min.", "Our DFT code, r²SCAN DFPT permittivity and Born charges with their ground state (4 atoms, 196 k-points, 256-point k-mesh for the field's response in a reduced basis, 2,160-point k-mesh for the sum of the electric susceptibility): 4.0 min on 4 vCPUs (AMD EPYC).", "phono3py and FourPhonon, phonon Boltzmann transport with three-phonon scattering and randomly sampled four-phonon processes, after a fit of force constants to given forces (4 atoms, 3,969 three-phonon q-points): 3.4 min on 16 vCPUs (Intel Xeon).", "Together these used 5.9 vCPU-hours."]}}